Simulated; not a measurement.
{"material": "amorphous Al₁O₁.₀₉N₀.₂₇ on GaAs", "family": "amorphous insulators on silicon, germanium and other cubic channels", "design": {"channel": "GaAs", "host": "Al", "guest": null, "share": 0.3, "nitrogen": 0.2}, "what": "one periodic stack of amorphous Al₁O₁.₀₉N₀.₂₇ and GaAs(001), with two interfaces", "formula": "Al69Ga48As40N21O84", "method": "A stack is periodic, with two abrupt interfaces on GaAs(001), and has no native oxide, interlayer, hydrogen or fixed charge. Both of the channel's faces end in Ga. The insulator has just enough extra anions to take the electrons of the faces' cut bonds. The insulator was melted and quenched between the faces by the learned potential PET-MAD, with every mass set to 25 u, under restraints that keep the channel whole, its back bonds free of anions, the anions apart and the film unpolarised. Then r²SCAN relaxed it for up to about eight steps at one k-point, with the channel's inner planes held, and lined up the two sides by the potentials at their atoms. The insulator's edges are medians over 6 cells of the glass alone, which PET-MAD quenched and r²SCAN relaxed. They are from PBE0 with 1/ε∞ of exact exchange, in one snapshot of PET-MAD's zero-point and 300 K vibrations. The channel's edges are HSE06's at r²SCAN's lattice, with the valence edge raised as spin–orbit coupling raises r²SCAN's. The code is our DFT code, but for the channel's lattice and spin–orbit shift and the glass's ε∞, which are VASP's.", "check_against_measurements": {"summary": "This method failed its check, against internal photoemission from one group on 12 channels and photoemission from seven groups on silicon. Between channels, a change in the insulator's conduction edge over the channel's valence edge was 0.68 eV off (root mean square), where 0.5 was allowed and predicting no change gives 0.70. A change of insulator was 0.69 eV off for electrons, against 0.64, and 0.87 for holes, against 0.92. Without silica, both were about twice as far off as predicting no change. Against internal photoemission, the conduction edges of insulators other than silica lay 0.5 eV too low on silicon, on average, and 0.5 eV too high on germanium. Barriers for holes were 0.7 eV too high on average, and Al₂O₃'s and HfO₂'s on silicon 0.9 to 2.3 eV too high. Nine of the alloy channels weren't compared, SiGe among them. The channel's gap, which the barrier for electrons subtracts, is unchecked, as are the density, the permittivity and the bonds.", "properties": {}}, "caveats": ["The potential feels no long-range field, and it sets where the ions near the interface end up, and so the interface's dipole. Melting eight pairs again in r²SCAN moved their mean barriers by up to 0.7 eV, and the standard errors leave that out.", "A stack has a gap if r²SCAN gives it over 0.3 eV at its one k-point. The others are averaged in, and the mean is unsound if they are the majority.", "By our own rule, a cell is partly crystallised if its cations' strongest Bragg peak is over half a perfect crystal's. Glassy ones have 0.15 to 0.4 of it, and some lie between.", "The hybrid's gaps of these glasses can miss those of real films by about 2 eV either way. Silica's is 9.9 eV against a measured 8.9 (Afanas'ev and Stesmans, 2000)."], "against_photoemission": "This very pair wasn't compared. In the check's Al₂O₃ on GaAs, the insulator's conduction edge over the channel's valence edge is 0.12 eV below one group's measured value, and the barrier for holes is 1.19 eV above what follows from that group's gap of the insulator. Nitrogen moves the valence edge, and this design may miss by another amount.", "this_stack": {"electron_barrier_ev": 1.459, "hole_barrier_ev": 3.234, "r2scan_gap_at_one_k_point_ev": 1.613}, "mean_of_all_stacks": {"electron_barrier_ev": 1.871, "hole_barrier_ev": 2.823, "percent_with_a_gap": 90.0}, "partly_crystallised": false, "strongest_bragg_peak_of_the_cations": 0.286, "mean_atom_of_the_channel_faces": {"bonds_to_insulator_anions": 2.0, "bonds_to_insulator_cations": 0.5, "bonds_along_the_face": 0.0, "share_with_under_four_bonds": 0.062}, "largest_force_left_ev_angstrom": 0.065, "quench_ps": 13.8, "structure_from_learned_potential": {"lattice_angstrom": [[11.336, 0.0, 0.0], [0.0, 11.336, 0.0], [0.0, 0.0, 32.245]], "sites_fractional": [["Ga", 0.0443, 0.0541, 0.4483], ["Ga", 0.2467, 0.266, 0.4428], ["Ga", 0.9571, 0.4741, 0.4421], ["Ga", 0.2614, 0.7794, 0.4324], ["Ga", 0.4977, 0.9811, 0.4353], ["Ga", 0.745, 0.2674, 0.4309], ["Ga", 0.5115, 0.5652, 0.4441], ["Ga", 0.7277, 0.7586, 0.4346], ["As", 0.1223, 0.3887, 0.3978], ["As", 0.3785, 0.1347, 0.3997], ["As", 0.1197, 0.8983, 0.3973], ["As", 0.3685, 0.6307, 0.3931], ["As", 0.6078, 0.3948, 0.397], ["As", 0.8902, 0.1372, 0.3977], ["As", 0.6314, 0.8882, 0.3874], ["As", 0.8769, 0.6348, 0.3988], ["Ga", 0.0079, 0.2547, 0.3512], ["Ga", 0.2555, 0.0079, 0.3524], ["Ga", 0.0029, 0.7562, 0.353], ["Ga", 0.2504, 0.5023, 0.3509], ["Ga", 0.501, 0.2557, 0.3527], ["Ga", 0.764, 0.0125, 0.3507], ["Ga", 0.5006, 0.7528, 0.3501], ["Ga", 0.7494, 0.5032, 0.3531], ["As", 0.125, 0.125, 0.3076], ["As", 0.375, 0.375, 0.3076], ["As", 0.125, 0.625, 0.3076], ["As", 0.375, 0.875, 0.3076], ["As", 0.625, 0.125, 0.3076], ["As", 0.875, 0.375, 0.3076], ["As", 0.625, 0.625, 0.3076], ["As", 0.875, 0.875, 0.3076], ["Ga", 0.0, 0.0, 0.2637], ["Ga", 0.25, 0.25, 0.2637], ["Ga", 0.0, 0.5, 0.2637], ["Ga", 0.25, 0.75, 0.2637], ["Ga", 0.5, 0.0, 0.2637], ["Ga", 0.75, 0.25, 0.2637], ["Ga", 0.5, 0.5, 0.2637], ["Ga", 0.75, 0.75, 0.2637], ["As", 0.125, 0.375, 0.2197], ["As", 0.375, 0.125, 0.2197], ["As", 0.125, 0.875, 0.2197], ["As", 0.375, 0.625, 0.2197], ["As", 0.625, 0.375, 0.2197], ["As", 0.875, 0.125, 0.2197], ["As", 0.625, 0.875, 0.2197], ["As", 0.875, 0.625, 0.2197], ["Ga", 0.0, 0.25, 0.1758], ["Ga", 0.25, 0.0, 0.1758], ["Ga", 0.0, 0.75, 0.1758], ["Ga", 0.25, 0.5, 0.1758], ["Ga", 0.5, 0.25, 0.1758], ["Ga", 0.75, 0.0, 0.1758], ["Ga", 0.5, 0.75, 0.1758], ["Ga", 0.75, 0.5, 0.1758], ["As", 0.125, 0.125, 0.1318], ["As", 0.375, 0.375, 0.1318], ["As", 0.125, 0.625, 0.1318], ["As", 0.375, 0.875, 0.1318], ["As", 0.625, 0.125, 0.1318], ["As", 0.875, 0.375, 0.1318], ["As", 0.625, 0.625, 0.1318], ["As", 0.875, 0.875, 0.1318], ["Ga", 0.0014, 0.0014, 0.0856], ["Ga", 0.2514, 0.2461, 0.0876], ["Ga", 0.0037, 0.499, 0.0877], ["Ga", 0.2415, 0.7526, 0.0859], ["Ga", 0.5008, 0.0017, 0.0884], ["Ga", 0.7487, 0.2516, 0.0861], ["Ga", 0.5025, 0.5011, 0.088], ["Ga", 0.7467, 0.752, 0.0878], ["As", 0.1322, 0.3762, 0.0437], ["As", 0.3736, 0.1193, 0.0435], ["As", 0.1178, 0.8783, 0.0386], ["As", 0.3702, 0.6181, 0.0448], ["As", 0.6356, 0.389, 0.0417], ["As", 0.875, 0.1284, 0.0393], ["As", 0.6302, 0.8836, 0.0441], ["As", 0.8784, 0.6285, 0.0449], ["Ga", 0.9859, 0.2801, 0.0009], ["Ga", 0.2711, 0.9759, 0.9942], ["Ga", 0.9623, 0.7706, 0.9969], ["Ga", 0.2652, 0.4845, 0.9962], ["Ga", 0.4887, 0.2686, 0.0084], ["Ga", 0.7779, 0.984, 0.994], ["Ga", 0.466, 0.7817, 0.013], ["Ga", 0.7817, 0.5044, 0.9954], ["O", 0.7763, 0.9867, 0.6157], ["O", 0.5693, 0.8287, 0.9106], ["O", 0.9714, 0.0098, 0.9301], ["O", 0.7887, 0.3459, 0.9048], ["Al", 0.4742, 0.9044, 0.6821], ["Al", 0.0797, 0.113, 0.9296], ["O", 0.0281, 0.2549, 0.9438], ["N", 0.5629, 0.9571, 0.7285], ["O", 0.5036, 0.2198, 0.7171], ["O", 0.574, 0.1178, 0.7931], ["O", 0.8122, 0.4108, 0.4626], ["Al", 0.6456, 0.5017, 0.7293], ["Al", 0.393, 0.8648, 0.5008], ["Al", 0.7463, 0.5806, 0.5835], ["O", 0.4277, 0.5116, 0.4913], ["O", 0.6664, 0.6199, 0.6914], ["N", 0.4546, 0.7479, 0.542], ["Al", 0.5952, 0.0074, 0.8331], ["Al", 0.4888, 0.7501, 0.8179], ["Al", 0.9523, 0.1671, 0.7306], ["O", 0.1375, 0.8472, 0.5664], ["N", 0.5284, 0.439, 0.9027], ["O", 0.9095, 0.2909, 0.6987], ["Al", 0.7184, 0.0098, 0.7149], ["Al", 0.9659, 0.4352, 0.6973], ["Al", 0.6926, 0.1159, 0.5968], ["O", 0.4716, 0.9159, 0.8202], ["Al", 0.7162, 0.212, 0.5117], ["Al", 0.431, 0.8873, 0.9251], ["O", 0.9738, 0.3347, 0.8598], ["Al", 0.726, 0.4619, 0.5109], ["N", 0.805, 0.7144, 0.6171], ["Al", 0.6037, 0.7272, 0.5185], ["O", 0.0406, 0.5854, 0.5838], ["N", 0.4407, 0.3553, 0.6545], ["O", 0.1937, 0.2544, 0.8067], ["O", 0.3554, 0.1179, 0.8464], ["O", 0.485, 0.726, 0.7594], ["O", 0.9031, 0.8192, 0.7941], ["O", 0.3391, 0.7226, 0.8346], ["Al", 0.2981, 0.6793, 0.6683], ["O", 0.8729, 0.2454, 0.5226], ["Al", 0.0779, 0.9917, 0.6957], ["Al", 0.2741, 0.3261, 0.6538], ["N", 0.815, 0.2282, 0.6154], ["O", 0.5212, 0.585, 0.8242], ["Al", 0.5812, 0.1093, 0.9259], ["Al", 0.1005, 0.6128, 0.9205], ["N", 0.8347, 0.8454, 0.9694], ["Al", 0.2162, 0.8101, 0.8612], ["O", 0.9491, 0.2404, 0.7796], ["Al", 0.4761, 0.4812, 0.6181], ["O", 0.6956, 0.1345, 0.6818], ["O", 0.4031, 0.8496, 0.444], ["Al", 0.7413, 0.5157, 0.6597], ["N", 0.2698, 0.3278, 0.7202], ["Al", 0.4631, 0.3709, 0.5175], ["O", 0.5541, 0.9359, 0.4881], ["O", 0.7265, 0.5256, 0.7717], ["O", 0.7051, 0.1374, 0.4647], ["O", 0.308, 0.9017, 0.8915], ["Al", 0.7159, 0.8542, 0.9269], ["Al", 0.9787, 0.6414, 0.6313], ["Al", 0.9805, 0.5443, 0.5363], ["N", 0.6227, 0.6695, 0.4648], ["O", 0.3333, 0.258, 0.9016], ["O", 0.9673, 0.5324, 0.9094], ["O", 0.8277, 0.071, 0.7504], ["O", 0.6983, 0.3937, 0.6912], ["O", 0.2022, 0.93, 0.8189], ["O", 0.7505, 0.9924, 0.8279], ["O", 0.4751, 0.3237, 0.8254], ["O", 0.643, 0.5089, 0.6169], ["N", 0.3722, 0.8552, 0.9763], ["O", 0.7435, 0.569, 0.9424], ["N", 0.3854, 0.627, 0.6209], ["Al", 0.703, 0.7577, 0.6652], ["Al", 0.4457, 0.7746, 0.6023], ["O", 0.0288, 0.9553, 0.4954], ["O", 0.7494, 0.2575, 0.8227], ["Al", 0.8848, 0.3196, 0.5738], ["O", 0.7034, 0.0837, 0.5429], ["O", 0.1952, 0.4426, 0.6333], ["O", 0.218, 0.074, 0.9518], ["O", 0.4439, 0.0433, 0.9253], ["Al", 0.4298, 0.3563, 0.7119], ["Al", 0.9395, 0.3736, 0.9215], ["O", 0.6665, 0.5962, 0.538], ["Al", 0.8944, 0.085, 0.6301], ["O", 0.1628, 0.654, 0.871], ["O", 0.9473, 0.071, 0.6801], ["Al", 0.7734, 0.2654, 0.6715], ["Al", 0.1892, 0.8398, 0.619], ["O", 0.9154, 0.8869, 0.555], ["Al", 0.3223, 0.2774, 0.8455], ["O", 0.1475, 0.1144, 0.8792], ["Al", 0.8385, 0.6236, 0.898], ["O", 0.5578, 0.1637, 0.6101], ["Al", 0.8996, 0.8383, 0.7423], ["N", 0.1249, 0.1866, 0.4758], ["O", 0.2353, 0.6062, 0.5498], ["Al", 0.2995, 0.0407, 0.6355], ["Al", 0.9591, 0.8605, 0.9169], ["O", 0.5986, 0.1254, 0.8713], ["O", 0.005, 0.6932, 0.5103], ["O", 0.9741, 0.0873, 0.8301], ["O", 0.0305, 0.4436, 0.4962], ["Al", 0.4901, 0.0929, 0.7478], ["N", 0.2381, 0.1877, 0.629], ["O", 0.2484, 0.7733, 0.4906], ["O", 0.5471, 0.2377, 0.954], ["Al", 0.2629, 0.1321, 0.5096], ["Al", 0.1238, 0.1841, 0.5915], ["N", 0.759, 0.5283, 0.8583], ["N", 0.8252, 0.7888, 0.887], ["O", 0.6909, 0.0125, 0.944], ["Al", 0.055, 0.9784, 0.5522], ["Al", 0.6808, 0.4632, 0.9072], ["O", 0.0672, 0.865, 0.875], ["O", 0.1077, 0.1151, 0.7309], ["N", 0.1474, 0.6968, 0.6406], ["Al", 0.8231, 0.3734, 0.8504], ["O", 0.4347, 0.4542, 0.5649], ["Al", 0.6808, 0.6016, 0.8153], ["Al", 0.0421, 0.2361, 0.8243], ["Al", 0.3371, 0.0019, 0.8126], ["O", 0.3393, 0.0848, 0.7636], ["Al", 0.2604, 0.5845, 0.8354], ["O", 0.801, 0.8681, 0.4756], ["Al", 0.5957, 0.2303, 0.8301], ["O", 0.0083, 0.0717, 0.5951], ["O", 0.357, 0.8095, 0.6874], ["N", 0.8432, 0.4726, 0.5548], ["O", 0.0457, 0.3006, 0.5657], ["O", 0.0609, 0.4835, 0.7328], ["N", 0.6215, 0.34, 0.5145], ["O", 0.3036, 0.5761, 0.708], ["Al", 0.9293, 0.8347, 0.5037], ["Al", 0.694, 0.9626, 0.5068], ["Al", 0.1549, 0.729, 0.53], ["O", 0.6879, 0.8414, 0.5453], ["Al", 0.793, 0.8539, 0.586], ["O", 0.3125, 0.4482, 0.8527], ["Al", 0.7957, 0.8375, 0.8315], ["O", 0.3385, 0.8953, 0.6085], ["Al", 0.2273, 0.1984, 0.7535], ["Al", 0.3898, 0.5923, 0.5397], ["O", 0.3423, 0.2703, 0.499], ["Al", 0.2091, 0.4752, 0.7363], ["Al", 0.4372, 0.3379, 0.9309], ["O", 0.196, 0.5344, 0.9502], ["Al", 0.0245, 0.2863, 0.5095], ["O", 0.4949, 0.4771, 0.7388], ["Al", 0.4695, 0.4631, 0.8527], ["Al", 0.8362, 0.1202, 0.8045], ["O", 0.0266, 0.8645, 0.7167], ["O", 0.8945, 0.3989, 0.9767], ["O", 0.2728, 0.5508, 0.7812], ["N", 0.7566, 0.841, 0.7129], ["Al", 0.3065, 0.0914, 0.9015], ["N", 0.6602, 0.7679, 0.8083], ["O", 0.168, 0.9625, 0.6525], ["O", 0.5661, 0.8223, 0.6426], ["O", 0.4261, 0.0506, 0.6669], ["Al", 0.5103, 0.1919, 0.6598], ["Al", 0.3992, 0.6006, 0.7512], ["O", 0.3819, 0.3751, 0.9808], ["Al", 0.6218, 0.8147, 0.7531], ["O", 0.0345, 0.7392, 0.9443], ["Al", 0.1981, 0.5714, 0.6043], ["Al", 0.0857, 0.997, 0.8489], ["N", 0.9002, 0.5208, 0.6576], ["O", 0.3391, 0.0075, 0.5014], ["O", 0.1727, 0.0918, 0.5509]]}, "structure_after_r2scan": {"lattice_angstrom": [[11.336, 0.0, 0.0], [0.0, 11.336, 0.0], [0.0, 0.0, 32.245]], "sites_fractional": [["Ga", 0.0386, 0.0376, 0.4486], ["Ga", 0.2394, 0.2524, 0.4436], ["Ga", 0.9518, 0.462, 0.4431], ["Ga", 0.2579, 0.7692, 0.4317], ["Ga", 0.495, 0.9729, 0.4376], ["Ga", 0.7395, 0.2599, 0.4304], ["Ga", 0.5077, 0.5482, 0.4432], ["Ga", 0.7192, 0.7453, 0.4346], ["As", 0.12, 0.3827, 0.3992], ["As", 0.3764, 0.1283, 0.4011], ["As", 0.1176, 0.8914, 0.3971], ["As", 0.3671, 0.6237, 0.3929], ["As", 0.6064, 0.3894, 0.3961], ["As", 0.8884, 0.1321, 0.3985], ["As", 0.6288, 0.8835, 0.3887], ["As", 0.8745, 0.6274, 0.4001], ["Ga", 0.0058, 0.2513, 0.3517], ["Ga", 0.2539, 0.0051, 0.3526], ["Ga", 0.9989, 0.7515, 0.3532], ["Ga", 0.2468, 0.4981, 0.3508], ["Ga", 0.4968, 0.251, 0.3526], ["Ga", 0.7611, 0.0094, 0.3514], ["Ga", 0.4983, 0.7502, 0.3506], ["Ga", 0.7482, 0.5008, 0.3529], ["As", 0.125, 0.125, 0.3076], ["As", 0.375, 0.375, 0.3076], ["As", 0.125, 0.625, 0.3076], ["As", 0.375, 0.875, 0.3076], ["As", 0.625, 0.125, 0.3076], ["As", 0.875, 0.375, 0.3076], ["As", 0.625, 0.625, 0.3076], ["As", 0.875, 0.875, 0.3076], ["Ga", 0.0, 0.0, 0.2637], ["Ga", 0.25, 0.25, 0.2637], ["Ga", 0.0, 0.5, 0.2637], ["Ga", 0.25, 0.75, 0.2637], ["Ga", 0.5, 0.0, 0.2637], ["Ga", 0.75, 0.25, 0.2637], ["Ga", 0.5, 0.5, 0.2637], ["Ga", 0.75, 0.75, 0.2637], ["As", 0.125, 0.375, 0.2197], ["As", 0.375, 0.125, 0.2197], ["As", 0.125, 0.875, 0.2197], ["As", 0.375, 0.625, 0.2197], ["As", 0.625, 0.375, 0.2197], ["As", 0.875, 0.125, 0.2197], ["As", 0.625, 0.875, 0.2197], ["As", 0.875, 0.625, 0.2197], ["Ga", 0.0, 0.25, 0.1758], ["Ga", 0.25, 0.0, 0.1758], ["Ga", 0.0, 0.75, 0.1758], ["Ga", 0.25, 0.5, 0.1758], ["Ga", 0.5, 0.25, 0.1758], ["Ga", 0.75, 0.0, 0.1758], ["Ga", 0.5, 0.75, 0.1758], ["Ga", 0.75, 0.5, 0.1758], ["As", 0.125, 0.125, 0.1318], ["As", 0.375, 0.375, 0.1318], ["As", 0.125, 0.625, 0.1318], ["As", 0.375, 0.875, 0.1318], ["As", 0.625, 0.125, 0.1318], ["As", 0.875, 0.375, 0.1318], ["As", 0.625, 0.625, 0.1318], ["As", 0.875, 0.875, 0.1318], ["Ga", 0.0029, 0.9974, 0.0858], ["Ga", 0.2537, 0.2437, 0.0883], ["Ga", 0.0052, 0.4968, 0.0881], ["Ga", 0.2459, 0.7472, 0.0858], ["Ga", 0.507, 0.9937, 0.0879], ["Ga", 0.7496, 0.248, 0.0858], ["Ga", 0.5037, 0.4981, 0.0882], ["Ga", 0.7437, 0.7544, 0.0873], ["As", 0.1356, 0.3746, 0.0447], ["As", 0.3723, 0.111, 0.0453], ["As", 0.1166, 0.8689, 0.0398], ["As", 0.3736, 0.6117, 0.0442], ["As", 0.6337, 0.3812, 0.0415], ["As", 0.8775, 0.1208, 0.0379], ["As", 0.6402, 0.8877, 0.0415], ["As", 0.8731, 0.6197, 0.0462], ["Ga", 0.991, 0.275, 0.0035], ["Ga", 0.2712, 0.9662, 0.9975], ["Ga", 0.9622, 0.7561, 0.9992], ["Ga", 0.2701, 0.4747, 0.9964], ["Ga", 0.4894, 0.2546, 0.0093], ["Ga", 0.8322, 0.9962, 0.977], ["Ga", 0.4737, 0.7807, 0.0173], ["Ga", 0.7796, 0.492, 0.9964], ["O", 0.7689, 0.9623, 0.6158], ["O", 0.5655, 0.8068, 0.9172], ["O", 0.9645, 0.9979, 0.9371], ["O", 0.7867, 0.3269, 0.9065], ["Al", 0.4667, 0.8794, 0.6826], ["Al", 0.0796, 0.1005, 0.932], ["O", 0.0268, 0.2419, 0.9455], ["N", 0.5567, 0.932, 0.7289], ["O", 0.4956, 0.1946, 0.7148], ["O", 0.5683, 0.098, 0.7924], ["O", 0.8049, 0.4021, 0.4635], ["Al", 0.6384, 0.4767, 0.7296], ["Al", 0.3893, 0.8474, 0.5009], ["Al", 0.7385, 0.5576, 0.5837], ["O", 0.4228, 0.4909, 0.4904], ["O", 0.6597, 0.5947, 0.692], ["N", 0.4465, 0.7244, 0.5424], ["Al", 0.5889, 0.9883, 0.8326], ["Al", 0.4823, 0.727, 0.8185], ["Al", 0.9446, 0.139, 0.7307], ["O", 0.1295, 0.8239, 0.5662], ["N", 0.5255, 0.4138, 0.9023], ["O", 0.9031, 0.264, 0.699], ["Al", 0.7138, 0.9828, 0.7157], ["Al", 0.9572, 0.4089, 0.6994], ["Al", 0.6869, 0.0925, 0.5965], ["O", 0.4664, 0.8946, 0.8208], ["Al", 0.7071, 0.1889, 0.5102], ["Al", 0.4267, 0.8676, 0.9291], ["O", 0.9693, 0.3157, 0.8596], ["Al", 0.7212, 0.4375, 0.512], ["N", 0.7989, 0.6893, 0.6185], ["Al", 0.5955, 0.7029, 0.519], ["O", 0.033, 0.5595, 0.585], ["N", 0.4292, 0.3319, 0.6536], ["O", 0.1864, 0.2304, 0.807], ["O", 0.3473, 0.0948, 0.8473], ["O", 0.4778, 0.7014, 0.7603], ["O", 0.8968, 0.7951, 0.7959], ["O", 0.3334, 0.7024, 0.836], ["Al", 0.2885, 0.6566, 0.6695], ["O", 0.864, 0.2247, 0.5217], ["Al", 0.0719, 0.9646, 0.6967], ["Al", 0.2628, 0.3032, 0.6538], ["N", 0.8077, 0.2035, 0.6158], ["O", 0.515, 0.5623, 0.8255], ["Al", 0.5806, 0.0903, 0.9256], ["Al", 0.0972, 0.5948, 0.9218], ["N", 0.8383, 0.831, 0.9693], ["Al", 0.2126, 0.7911, 0.8636], ["O", 0.9406, 0.2146, 0.7794], ["Al", 0.4651, 0.4595, 0.6178], ["O", 0.6996, 0.1059, 0.6833], ["O", 0.3965, 0.843, 0.444], ["Al", 0.7339, 0.4909, 0.6599], ["N", 0.2623, 0.3039, 0.7204], ["Al", 0.4571, 0.3505, 0.5172], ["O", 0.5477, 0.9175, 0.4902], ["O", 0.7167, 0.4994, 0.7727], ["O", 0.692, 0.1294, 0.4613], ["O", 0.3036, 0.8806, 0.895], ["Al", 0.7125, 0.8347, 0.9298], ["Al", 0.9719, 0.6141, 0.6324], ["Al", 0.9741, 0.521, 0.5373], ["N", 0.6114, 0.6589, 0.4645], ["O", 0.3294, 0.2355, 0.9027], ["O", 0.964, 0.5152, 0.9103], ["O", 0.8242, 0.0407, 0.752], ["O", 0.6913, 0.3685, 0.6915], ["O", 0.1973, 0.9083, 0.8209], ["O", 0.7437, 0.97, 0.8287], ["O", 0.4656, 0.3013, 0.8252], ["O", 0.6336, 0.488, 0.6174], ["N", 0.3699, 0.8443, 0.9811], ["O", 0.7394, 0.5508, 0.9428], ["N", 0.3747, 0.6034, 0.6222], ["Al", 0.6959, 0.7327, 0.6663], ["Al", 0.4367, 0.7488, 0.6025], ["O", 0.0215, 0.9348, 0.4957], ["O", 0.7438, 0.2356, 0.8239], ["Al", 0.8767, 0.2947, 0.5737], ["O", 0.6986, 0.0607, 0.5422], ["O", 0.1854, 0.4187, 0.6327], ["O", 0.216, 0.0589, 0.9537], ["O", 0.4434, 0.0232, 0.9264], ["Al", 0.4221, 0.3324, 0.7112], ["Al", 0.9361, 0.3582, 0.9232], ["O", 0.6622, 0.5732, 0.5374], ["Al", 0.8866, 0.0598, 0.6312], ["O", 0.1565, 0.6369, 0.872], ["O", 0.9423, 0.0432, 0.6809], ["Al", 0.7662, 0.2397, 0.6719], ["Al", 0.1793, 0.8141, 0.6187], ["O", 0.9075, 0.863, 0.5553], ["Al", 0.315, 0.2543, 0.8467], ["O", 0.1422, 0.092, 0.8817], ["Al", 0.8333, 0.604, 0.8983], ["O", 0.5518, 0.1371, 0.6107], ["Al", 0.8934, 0.8142, 0.744], ["N", 0.1199, 0.1686, 0.4763], ["O", 0.227, 0.5853, 0.5497], ["Al", 0.2892, 0.0134, 0.6356], ["Al", 0.9541, 0.8383, 0.9196], ["O", 0.5897, 0.1059, 0.8706], ["O", 0.9982, 0.671, 0.5109], ["O", 0.9683, 0.0675, 0.8321], ["O", 0.0242, 0.4222, 0.4972], ["Al", 0.4849, 0.0698, 0.747], ["N", 0.2308, 0.1621, 0.6298], ["O", 0.2444, 0.7539, 0.49], ["O", 0.5452, 0.2168, 0.9551], ["Al", 0.2558, 0.1131, 0.5103], ["Al", 0.1154, 0.1594, 0.592], ["N", 0.7546, 0.5072, 0.8592], ["N", 0.8203, 0.7687, 0.8886], ["O", 0.7015, 0.9999, 0.9393], ["Al", 0.0471, 0.9561, 0.5523], ["Al", 0.6765, 0.4428, 0.9082], ["O", 0.0624, 0.8521, 0.879], ["O", 0.1014, 0.0887, 0.7319], ["N", 0.1384, 0.6726, 0.6415], ["Al", 0.8181, 0.3523, 0.8516], ["O", 0.4254, 0.4346, 0.5644], ["Al", 0.6743, 0.578, 0.8161], ["Al", 0.0336, 0.217, 0.8237], ["Al", 0.3321, 0.9801, 0.8129], ["O", 0.3342, 0.0624, 0.764], ["Al", 0.2542, 0.5644, 0.8366], ["O", 0.7923, 0.8489, 0.4778], ["Al", 0.589, 0.2108, 0.8298], ["O", 0.0008, 0.0459, 0.5962], ["O", 0.3494, 0.7851, 0.6892], ["N", 0.8366, 0.4491, 0.5564], ["O", 0.0368, 0.2752, 0.5661], ["O", 0.0525, 0.4539, 0.7355], ["N", 0.615, 0.3181, 0.5161], ["O", 0.293, 0.5523, 0.709], ["Al", 0.9233, 0.8133, 0.5037], ["Al", 0.6869, 0.9329, 0.5102], ["Al", 0.1496, 0.7085, 0.5289], ["O", 0.6788, 0.8145, 0.5479], ["Al", 0.7875, 0.8284, 0.5871], ["O", 0.3048, 0.4271, 0.8543], ["Al", 0.7886, 0.8148, 0.8328], ["O", 0.3295, 0.8688, 0.609], ["Al", 0.2206, 0.1743, 0.7537], ["Al", 0.3804, 0.5702, 0.5377], ["O", 0.3352, 0.252, 0.5001], ["Al", 0.2012, 0.4507, 0.7378], ["Al", 0.434, 0.3157, 0.9317], ["O", 0.1969, 0.5174, 0.9501], ["Al", 0.0171, 0.2647, 0.5094], ["O", 0.4869, 0.4532, 0.7381], ["Al", 0.4622, 0.4398, 0.8532], ["Al", 0.8307, 0.097, 0.8053], ["O", 0.0208, 0.8383, 0.7184], ["O", 0.8946, 0.3878, 0.9784], ["O", 0.2668, 0.5275, 0.7825], ["N", 0.7504, 0.8145, 0.7144], ["Al", 0.3042, 0.0682, 0.9029], ["N", 0.6532, 0.7443, 0.8093], ["O", 0.1593, 0.9356, 0.6529], ["O", 0.5579, 0.7958, 0.6438], ["O", 0.4162, 0.0244, 0.6666], ["Al", 0.4897, 0.1698, 0.6574], ["Al", 0.3914, 0.5767, 0.7514], ["O", 0.3824, 0.3601, 0.9814], ["Al", 0.6149, 0.7897, 0.7539], ["O", 0.0355, 0.7211, 0.9467], ["Al", 0.1915, 0.5489, 0.6044], ["Al", 0.0818, 0.9786, 0.85], ["N", 0.8932, 0.4966, 0.66], ["O", 0.3348, 0.9895, 0.504], ["O", 0.1639, 0.0695, 0.5511]]}, "definitions": "The barrier for holes is the channel's valence edge less the insulator's, and that for electrons is the insulator's conduction edge less the channel's. By our own rule, the glass's valence edge passes over one filled level for every 20 anions, which in oxides usually puts it 0.2 to 0.7 eV under the highest, and with nitrogen can put it further. Its conduction edge passes over up to as many empty levels that are spread over fewer than ten atoms.", "run_times": ["r²SCAN and HSE06 on the channel's crystal in our DFT code (8 atoms): 46 s on 16 vCPUs (Intel Xeon).", "melt, quench and vibrations of the glass with PET-MAD, 6 runs (130 atoms): 1,934 to 3,005 s each on 4 vCPUs (AMD EPYC).", "r²SCAN relaxation of the glass in our DFT code, 6 runs (130 atoms): 76 to 394 s each on 16 vCPUs (AMD EPYC, Intel Xeon).", "levels of the glass in our DFT code, once with HSE06 and twice with dielectric-dependent PBE0, 6 runs (130 atoms): 138 to 437 s each on 16 vCPUs (AMD EPYC, Intel Xeon).", "melt and quench of the insulator on the channel with PET-MAD, 10 runs (262 atoms): 598 to 1,761 s each on 16 vCPUs (AMD EPYC, Intel Xeon).", "r²SCAN relaxation of the stack in our DFT code, 10 runs (262 atoms): 193 to 485 s each on 16 vCPUs (Intel Xeon)."]}